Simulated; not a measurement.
{"property": "XPS core-level shifts at a defect", "host": "rutile SnO₂", "formula": "SnO2", "space_group": "P4_2/mnm", "defect": "In on a site of Sn", "symbol": "In_Sn(-1)", "charge": -1, "series": ["Core-level shifts of the host's atoms around a guest on a site of Sn in rutile SnO₂"], "method": "Every value is calculated by DFT, and not measured, in the plane-wave PAW program VASP 6.6.1. The cell has 120 sites, on a lattice from r²SCAN in our DFT code, with one mean-value k-point, a cutoff of 410 eV and the PAW files In_d, O and Sn_d. The start is the lowest state of this charge in an earlier search of many sites, shapes and spins, in r²SCAN and HSE06. Its relaxation is in the meta-GGA r²SCAN, as a closed shell. That state's bonds, charges and core levels are used to choose at most three atoms, within 5.5 Å of the defect. On that structure, r²SCAN, the screened hybrid HSE06 and the GGA PBEsol give each one's binding energy as the difference of two total energies (ΔSCF), without and with a whole core hole. Its electron leaves the cell, the valence electrons relax, and the atoms and the other core electrons are held. The hole has no spin, and there is no spin–orbit coupling. Such an energy holds a constant of the PAW file, so only its shift is given, from a reference in the same supercell. Our own code aligns each cell with the perfect one by its far atoms' core levels, and takes out the potential of a charged defect's images, as Kumagai and Oba's point charges (Phys. Rev. B 89, 195205) in the crystal's calculated static permittivity. Bader charges are from critic2, with the smooth valence density summed in the whole density's basins, so they can differ from all-electron ones. The warm-ups start from neutral atoms' density, which in a charged cell draws a harmless warning from VASP's mixer (BRMIX).", "definitions": "A positive shift is to a higher binding energy. It's that between two peaks of one sample, with one Fermi level, in the limit of few defects. A defect that moves the Fermi level also moves all the peaks together, which isn't counted. A charged defect's own potential is counted, with no screening by free carriers or by a nearby defect of the other sign. The initial-state part is from the Kohn–Sham core level in the ground state, and the screening part is the rest, which is negative where the electrons screen the hole better than at the reference. The final state is the one that an SCF with a closed shell reached, and there are no satellites, widths or intensities. Few atoms lie beside a dilute defect, so a shift doesn't show that its peak could be seen. A small v is a vacancy.", "lab_check": "This method missed its lab check, whose mark was a mean miss of 25%. On 36 shifts of a host's atom with one or two known bonds changed, r²SCAN's mean miss was 0.63 eV, or 56% of the measured shifts' mean size (59% in HSE06 and 52% in PBEsol). Of the 34 that were measured at 0.3 eV or more, it gave 33 the right sign and 1 almost no shift, but it gave the smaller shift of Si–H in silicon the wrong sign. All are lines of O, C, Si, Ge or As, so no metal's line was checked, and none was measured at a lone defect in a bulk crystal. They are of the same bond at a surface, at an interface or in a film, where its strain, screening and charge differ. Our shift was too large in 13 of the 14 where our defect was charged (mostly O–H), and too small in 15 of the 22 where it was neutral. On 6 shifts between two forms of a guest, mostly in heavily doped or implanted samples, r²SCAN's mean miss was 2.55 eV (89%), with every sign right. Most of that miss is from two shifts in SiO₂ between forms of opposite charge, which it made about 2.5 times too large.", "known_error": "In our tests in r²SCAN, a cell about twice as large moved 35 shifts at 16 charged defects by a mean 0.02 eV (1.5% of their mean size) and at most 0.08, and 12 shifts at 6 neutral ones by a mean 0.04 eV (6%) and at most 0.15, at a deep defect in silicon. A cutoff of 600 eV with harder PAW files for the light elements moved 20 shifts by a mean 0.01 eV (0.7%). Like atoms' core levels in the perfect cells differ by up to 0.04 eV, and mostly by under 0.01, so a shift of under 0.1 eV means little. Searching 61 defects again, with three times the random moves, found a lower state at 7 of their 183 stable charges (4%).", "notes": ["In's own line isn't given, as this defect is the reference for In's other forms in this crystal."], "lines": [{"line": "O 1s", "atom": "O7", "which": "the O whose bonds the defect changes most, or one of several such, which is on or near a site of its own, 2.1 Å from the nearest part of the defect", "neighbours_in_r²SCAN": "2 Sn at 2.01 to 2.03 Å and 1 In at 2.15 Å", "Bader_charge_in_r²SCAN_e": -1.29, "against": "the line of O in the perfect crystal", "shift_eV": {"r²SCAN": -0.79, "HSE06": -0.8, "PBEsol": -0.74}, "agreement_between_methods": "The three methods agree on the sign. They span 0.06 eV, or 8% of their mean size.", "parts_in_r²SCAN_eV": {"initial_state": -0.83, "screening": 0.04}, "alignment_and_images_included_in_r²SCAN_eV": -0.32, "reference_sites_in_r²SCAN": [{"neighbours": "3 Sn at 2.06 to 2.07 Å", "Bader_charge_e": -1.29}]}, {"line": "Sn 3d", "atom": "Sn8", "which": "of the Sn at and around the defect, the one with the largest initial-state shift, which is on or near a site of its own, 3.2 Å from the nearest part of the defect", "neighbours_in_r²SCAN": "6 O at 2.03 to 2.08 Å", "Bader_charge_in_r²SCAN_e": 2.58, "against": "the line of Sn in the perfect crystal", "shift_eV": {"r²SCAN": -0.51, "HSE06": -0.52, "PBEsol": -0.48}, "agreement_between_methods": "The three methods agree on the sign. They span 0.04 eV, or 8% of their mean size.", "parts_in_r²SCAN_eV": {"initial_state": -0.52, "screening": 0.01}, "alignment_and_images_included_in_r²SCAN_eV": -0.31, "reference_sites_in_r²SCAN": [{"neighbours": "6 O at 2.06 to 2.07 Å", "Bader_charge_e": 2.58}]}], "structure_in_r²SCAN": {"shape": "One In lies on a 6-fold site of Sn, with 6 O at 2.12 to 2.15 Å.", "largest_force_eV_per_Å": 0.02, "triplet_above_the_closed_shell_at_this_structure_and_k_point_eV": 2.64, "nearest_and_most_shifted_atoms": {"columns": "atom, x, y and z (Å from the defect's middle), Bader charge (e), and initial-state shift (eV; O 1s and Sn 3d) from its own site in the perfect crystal, or for one of the defect's own atoms from its reference", "rows": ["In1 0.000 0.000 0.000 +2.01 –", "O2 -1.501 -1.500 0.000 -1.28 -0.74", "O3 1.503 1.499 0.000 -1.28 -0.74", "O4 -0.946 0.947 1.676 -1.29 -0.83", "O5 -0.946 0.947 -1.676 -1.29 -0.83", "O6 0.948 -0.947 1.676 -1.29 -0.83", "O7 0.947 -0.948 -1.675 -1.29 -0.83", "Sn8 0.001 0.000 -3.197 +2.58 -0.52", "Sn9 0.001 0.000 3.198 +2.58 -0.52", "O10 -1.455 3.305 0.000 -1.29 -0.32", "O11 1.456 -3.305 0.000 -1.29 -0.32", "O12 -3.306 1.457 0.000 -1.29 -0.31", "O13 3.307 -1.457 0.000 -1.29 -0.31", "Sn14 -2.368 2.367 1.607 +2.57 -0.37", "Sn15 -2.369 2.367 -1.607 +2.57 -0.37", "Sn16 2.369 -2.367 1.607 +2.57 -0.37"]}, "primitive_cell_Å": ["0.0000 0.0000 3.2007", "4.7596 0.0000 0.0000", "0.0000 4.7596 0.0000"], "supercell_matrix": [[-2, 2, -1], [2, -1, -2], [-2, -2, 1]], "nearest_image_Å": 12.4}, "run_times": ["r²SCAN relaxation in VASP, with core levels and a triplet's single point (120 atoms): 381 s on 16 vCPUs (AMD EPYC).", "r²SCAN relaxation of the perfect cell in VASP, with core levels (120 atoms): 275 s on 16 vCPUs (AMD EPYC).", "r²SCAN single point in VASP, and its Bader charges in critic2, 2 runs (120 atoms): 169 to 263 s each on 16 vCPUs (AMD EPYC).", "r²SCAN single points without a core hole and with each, in VASP, from a semilocal warm-up, 3 runs (120 atoms): 376 to 796 s each on 16 vCPUs (AMD EPYC).", "HSE06 single point without a core hole, in VASP, from a semilocal warm-up, 2 runs (120 atoms): 693 to 1,114 s each on 16 vCPUs (AMD EPYC).", "HSE06 single point with a core hole, in VASP, from a semilocal warm-up, 4 runs (120 atoms): 607 to 1,626 s each on 16 vCPUs (AMD EPYC).", "PBEsol single points without a core hole and with each, in VASP, from a semilocal warm-up, 3 runs (120 atoms): 220 to 293 s each on 16 vCPUs (AMD EPYC, Intel Xeon).", "PBEsol single point without a core hole, in VASP, from a semilocal warm-up (120 atoms): 95 s on 16 vCPUs (Intel Xeon)."]}